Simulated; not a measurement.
{"step": "CH2* → CH* + H*", "face": "HfN(100)", "about": "Part of a network of reactions for the thermal atomic layer deposition of HfN on itself. The slab was cut from the crystal at rev-vdW-DF2's lattice (a = 4.529 Å), and is 6.9 Å thick, with its lowest 50% of atoms held and Hf and N outermost. In rev-vdW-DF2 it had the lowest surface energy of 6 endings with the film's own formula, of 6 low-index faces that aren't polar, each in its smallest cell. In rev-vdW-DF2's tests of this slab with Cl, CO and an adatom, a finer k-mesh than the energies' moved an energy of adsorption by up to 0.02 eV (1.1%), a wider cell (where the site was the same) by 0.01 eV (0.6%), and more held layers by 0.07 eV (3.0%), where the percentages are of those energies' mean size. Its low work function can bring the program's warning of density in the vacuum, but 7.5 Å more vacuum moved the energies of NH₃, NH₂ and Br by at most 0.001 eV (0.1% of their binding). Vibrations are taken on a rigid slab, so by the reduced mass the stretch of a bond to one of its N, other than H's, can be a quarter or more too low.", "method": "Plane-wave PAW DFT in our DFT code. rev-vdW-DF2 made the structures and vibrations, from starts that learned potentials proposed, and r²SCAN+rVV10, optB88-vdW and RPBE are single points on those structures. optB88-vdW is close kin to rev-vdW-DF2, so their agreement shows little, and RPBE has no dispersion, so it binds large fragments too weakly. A star marks what is adsorbed. Each fragment is alone in its cell on a clean face, where a film that grows is crowded and rough. Energies are electronic, with no zero-point energy unless they say so. The slab is Hf40N40, with its lowest 40 atoms held, in a cell of 1.03 nm² by 22.5 Å, with a dipole correction. Its k-mesh is 2×2 shifted for structures and 3×3 for energies, which are extrapolated from a Gaussian smearing of 0.2 eV. Each energy had a search for lower electronic states. rev-vdW-DF2's also tested for a magnet, and the other methods have spin only where it found one. Wavenumbers are with the slab held still, so by the reduced mass the stretch of a bond to one of its atoms is too low, by up to about half where that atom is much the lighter. Reactants and products are each at their lowest found, and apart, from runs that aren't among those timed here. Atoms count as bonded within 1.22 times the sum of their covalent radii plus 0.1 Å, and hollows of different stacking aren't told apart.", "search": "The learned potential PET-MAD began 18 scans and 40 guesses with the bonds half made, and refined the lowest, which it also tried at 24 other places. Another learned potential climbed from 32 copies of the lowest tops. DFT tried 2 of the lowest paths, and a lower one may exist. Moves between sites and conformers are taken to be faster than the step. One calculator jumped between all these structures, which is the likely cause of any warning on its trajectory's energy.", "known_errors": ["Against 15 barriers of small molecules on Ru, Rh, Ir and NiAl, derived from measurements (three are those of functionals that match molecular beams, one of them RPBE), the mean absolute error was 0.41 eV (46% of the mean size) in rev-vdW-DF2, 0.50 (55%) in r²SCAN+rVV10, 0.35 (39%) in optB88-vdW and 0.16 (18%) in RPBE. On average rev-vdW-DF2 put the 7 from the gas 0.56 eV (77%) too low, the 5 splittings on the surface 0.29 eV (31%) too low and the 3 recombinations 0.28 eV (22%) too high. In rev-vdW-DF2, 29 differences between them of over 0.2 eV (0.87 on average) were 58% off, and 86% had the right sign. So rev-vdW-DF2 missed our pass mark (0.2 eV and 25%, with differences under 50% off and 85% right in sign). RPBE met it. Trends between faces are barely tested. No measured case had a halogen, a precursor or a large ligand, or was on Mo or a silicide.", "A random 162 steps were searched again on PET-MAD alone, about three times as hard and from another seed. In rev-vdW-DF2 its top was over 0.1 eV lower (about 14% of a typical barrier) in 24, and that much higher in 11. Only 10 of the lower ones were converged saddles that lead to the products, and those were at most 0.5 eV lower.", "As a test of the program alone, VASP made r²SCAN+rVV10 single points on the same structures for 1099 steps of smaller fragments without spin. Its barriers differed from our DFT code's by a mean 0.004 eV (0.6% of their mean size), and by at most 0.03."], "outcome": "The top is a saddle that was converged on DFT's forces, with a negative curvature along its mode. DFT relaxations from its two sides gave the structures before and after it. Those could stop at 0.05 eV/Å, so either may be a shelf and no true minimum.", "top_above_the_reactants_eV": {"rev-vdW-DF2": 1.59, "r²SCAN+rVV10": 1.83, "optB88-vdW": 1.73, "RPBE": 1.83, "range": "0.24 eV, 14% of their mean size (0.24 eV without RPBE)"}, "reaction_energy_eV": {"rev-vdW-DF2": 0.66, "r²SCAN+rVV10": 0.66, "optB88-vdW": 0.7, "RPBE": 0.8, "range": "0.14 eV, 20% of their mean size (0.04 eV without RPBE)", "signs": "agree"}, "rates": {"about": "By transition-state theory, at kT/h over the highest in free energy of the top and the two sides, with no tunnelling, diffusion or count of equivalent paths. Where two fragments meet, a constant is per site, and is to be multiplied by both coverages. The adsorbate's atoms vibrate harmonically on a rigid slab, with imaginary modes and those under 50 cm⁻¹ raised to that, which understates the entropy of what is loosely bound.", "°C": [200, 300, 400], "forward": {"rev-vdW-DF2_zero_point_change_to_the_top_eV": -0.09, "rev-vdW-DF2_prefactor_over_the_top_at_300_°C_per_s": "5.2e+12", "log10_rate_constant_per_s": {"rev-vdW-DF2": [-3.2, -0.4, 1.5], "r²SCAN+rVV10": [-5.8, -2.6, -0.3], "optB88-vdW": [-4.7, -1.6, 0.5], "RPBE": [-5.8, -2.5, -0.2], "range": [2.6, 2.2, 1.8], "range_without_RPBE": [2.6, 2.2, 1.8]}}, "backward": {"rev-vdW-DF2_zero_point_change_to_the_top_eV": 0.01, "rev-vdW-DF2_prefactor_over_the_top_at_300_°C_per_s": "5.7e+12", "log10_rate_constant_per_s": {"rev-vdW-DF2": [2.7, 4.4, 5.7], "r²SCAN+rVV10": [0.1, 2.3, 3.9], "optB88-vdW": [1.7, 3.6, 5.0], "RPBE": [1.7, 3.6, 5.0], "range": [2.6, 2.1, 1.8], "range_without_RPBE": [2.6, 2.1, 1.8]}}}, "in_rev-vdW-DF2": {"apart": {"CH2*": "C to 2 Hf", "CH*": "C to 2 Hf and 1 N", "H*": "H to 1 Hf"}, "along_the_path": {"before": {"eV_against_the_top_on_the_structures_mesh": -0.62, "parting_C1–H2_Å": 1.14, "bonded": "C to 2 Hf and 1 N; H to 1 Hf"}, "top": {"eV_against_the_top_on_the_structures_mesh": 0.0, "parting_C1–H2_Å": 1.71, "bonded": "C to 2 Hf and 1 N; H to 1 Hf"}, "after": {"eV_against_the_top_on_the_structures_mesh": -0.88, "parting_C1–H2_Å": 3.13, "bonded": "C to 2 Hf and 1 N; H to 1 Hf"}}, "at_the_top": {"bonds_to_the_slab_Å": {"C1–N(s)": [1.45], "C1–Hf(s)": [2.23, 2.5], "H2–Hf(s)": [1.95]}, "own_bonds_Å": {"C1–H3": 1.1}, "bader_charge_e": -0.59, "bader_charges_e": {"C1": -0.23, "H2": -0.36, "H3": 0.0}, "work_function_eV": {"clean": 2.87, "with_it": 3.12}, "d_band_centre_of_the_bonded_atoms_when_clean_eV": 1.44, "largest_move_of_a_slab_atom_Å": 0.14, "wavenumbers_cm-1": "907i 289 420 487 692 929 1099 1482 2946", "structure_Å": "C1 0.00 0.00 1.27; H2 -1.56 0.36 1.87; H3 0.08 -0.67 2.14; Hf(s) 0.97 1.52 -0.05; Hf(s) -2.09 0.47 0.00; N(s) -0.09 -0.67 -0.01"}}, "run_times": ["a search for a fragment's poses with the learned potential PET-MAD (83 atoms): 66 s on 16 vCPUs (AMD EPYC).", "a search for a step's saddles with the learned potential PET-MAD (83 atoms): 875 s on 16 vCPUs (Intel Xeon).", "rev-vdW-DF2 search for a saddle and its ends in our DFT code, with the learned potential PET-MAD choosing the steps (83 atoms): 1,749 s on 16 vCPUs (Intel Xeon).", "rev-vdW-DF2 relaxation of a slab in our DFT code (80 atoms): 41 s on 16 vCPUs (AMD EPYC).", "rev-vdW-DF2 single point on a slab in our DFT code, with a search for lower electronic states, 3 runs (80 to 83 atoms): 29 to 605 s each on 16 vCPUs (AMD EPYC, Intel Xeon).", "r²SCAN+rVV10 single point on a slab in our DFT code, with a search for lower electronic states, 2 runs (80 to 83 atoms): 399 to 483 s each on 16 vCPUs (Intel Xeon).", "optB88-vdW single point on a slab in our DFT code, with a search for lower electronic states, 2 runs (80 to 83 atoms): 93 to 164 s each on 16 vCPUs (Intel Xeon).", "RPBE single point on a slab in our DFT code, with a search for lower electronic states, 2 runs (80 to 83 atoms): 51 to 67 s each on 16 vCPUs (AMD EPYC, Intel Xeon).", "searches for saddles and their ends with a learned potential, and not DFT (83 atoms): 11 s on one shared H100.", "rev-vdW-DF2 force constants of an adsorbate by finite differences in our DFT code (83 atoms): 1,161 s on 16 vCPUs (Intel Xeon)."]}